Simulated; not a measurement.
{"formula": "MgAl2Si6O16", "space_group": "P1", "property": "effective masses", "method": {"name": "r²SCAN without spin–orbit coupling or phonons, as the bare bands' conductivity masses, averaged over each edge's carriers at 300 K", "program": "The DFT code and BoltzTraP2 26.3.1", "known_error": "We have no test on bands as narrow as its holes', whose masses depend strongly on the functional, and whose real carriers often hop as small polarons, while in our tests the electrons' masses of 12 semiconductors were 8% off HSE06's."}, "notes": ["A carrier's mass is the harmonic mean over directions.", "The distance to the next band is the least at one k-point, among the states within 0.1 eV of the edge.", "A density-of-states mass gives the effective density of states at 300 K, and can lie under the conductivity mass where a band isn't parabolic.", "Values are capped at 50 mₑ. A heavier mass is only rough, and the interpolation's noise can make it far too light.", "Coordinates of k are in the reciprocal axes of the conventional cell.", "The remaining notes are on the crystal's structure and ground state.", "The gap in r²SCAN is typically 20 to 30% too narrow, by our tests."], "caution": "Some of these results are doubtful; see the notes after them.", "structure": {"cell": {"a": 4.937, "b": 8.611, "c": 8.105, "alpha": 88.45, "beta": 95.85, "gamma": 89.6}, "sites": [["Mg", "1a", 0.1102, 0.0631, 0.0101], ["Al", "1a", 0.3141, 0.6748, 0.9707], ["Al", "1a", 0.5419, 0.1837, 0.7588], ["Si", "1a", 0.0304, 0.3666, 0.8747], ["Si", "1a", 0.0011, 0.2798, 0.2604], ["Si", "1a", 0.2123, 0.5951, 0.3522], ["Si", "1a", 0.499, 0.0937, 0.3827], ["Si", "1a", 0.6981, 0.7682, 0.4659], ["Si", "1a", 0.8051, 0.8505, 0.8394], ["O", "1a", 0.1179, 0.8502, 0.9327], ["O", "1a", 0.1388, 0.4104, 0.3765], ["O", "1a", 0.1598, 0.5311, 0.8519], ["O", "1a", 0.2571, 0.2229, 0.8676], ["O", "1a", 0.3131, 0.6223, 0.1755], ["O", "1a", 0.2193, 0.1299, 0.2503], ["O", "1a", 0.455, 0.647, 0.4903], ["O", "1a", 0.426, 0.1187, 0.5648], ["O", "1a", 0.6315, 0.7215, 0.9188], ["O", "1a", 0.5833, 0.9171, 0.3475], ["O", "1a", 0.722, 1.0309, 0.8813], ["O", "1a", 0.7667, 0.3343, 0.7513], ["O", "1a", 0.8157, 0.8355, 0.6421], ["O", "1a", 0.7295, 0.2113, 0.326], ["O", "1a", 0.9394, 0.6926, 0.3763], ["O", "1a", 0.9397, 0.3244, 0.0655]], "relaxed_in": "r²SCAN", "starting_structure": "a calculated one from the Materials Project"}, "values": {"electron_mass_mₑ": 0.56, "electron_masses_by_direction_mₑ": {"at 30° from [101]": 0.54, "at 20° from [1−1−1]": 0.56, "at 18° from [01−1]": 0.58}, "electron_density_of_states_mass_mₑ": 0.55, "effective_density_of_conduction_states_at_300_K_per_cm3": 1e+19, "conduction_bottom_at": "Γ", "distance_to_the_next_conduction_band_eV": 2.05, "hole_mass_mₑ": 22, "hole_masses_by_direction_mₑ": {"at 8° from [10−1]": 14, "at 28° from the normal to the bc plane": 19, "at 13° from the normal to the ac plane": "over 50"}, "hole_density_of_states_mass_mₑ": 16, "effective_density_of_valence_states_at_300_K_per_cm3": 1.7e+21, "valence_top_at": "zone-boundary point k = (0.5, 0.5, 0)", "distance_to_the_next_valence_band_eV": 0.03}, "ground_state": {"method": "r²SCAN", "program": "dft", "energy_above_hull_meV_per_atom": 70, "magnetic_order": "none"}, "notes_on_the_results": {"notes": ["Holes, whose edge lies at the zone-boundary point k = (0.5, 0.5, 0): 14.5 mₑ at 8° from [10−1], 19.0 at 28° from the normal to the bc plane and 57 at 13° from the normal to the ac plane, with a harmonic mean of 21.5. Their density-of-states mass, with all bands and valleys, is 16.5 mₑ. At the edge's own wavevector, the next band lies 0.10 eV lower. Among the states within 0.1 eV of the edge, that vertical distance falls to about 0.03 eV.", "HSE06 puts the valence top at zone-boundary point k = (0, 0.5, 0), so the holes' masses may differ from these.", "The remaining notes are on the crystal's structure and ground state.", "The crystal's relaxation moved far from the starting structure."]}, "run_times": {"this_property": ["r²SCAN single point with band energies, 5 runs (25 atoms, 32 k-points): from 17 s (bands at 85 k-points) to 69 s (bands at 320 k-points) on 16 vCPUs (Intel Xeon), summing to 3.7 min.", "r²SCAN single point with band energies (25 atoms, 32 k-points, bands at 1 k-point): 43 s on 4 vCPUs (Intel Xeon).", "BoltzTraP2, band interpolation and Boltzmann transport (25 atoms, 6 bands, 551 irreducible k-points): 6 s on 4 vCPUs (AMD EPYC).", "Together these used 63 vCPU-minutes."]}}